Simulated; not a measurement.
{"formula": "LaAgOS", "space_group": "P4bm", "property": "spontaneous polarisation and its reversal", "method": {"name": "r²SCAN, by the Berry phase along a path from a relaxed non-polar structure, at 0 K", "program": "The DFT code, with our own scripts for that structure, the path, the branch and the barrier", "known_error": "In our tests on 22 ferroelectric phases, the polarisation at 0 K was typically 28% from the one measured at finite temperature and usually too high, by half or more in all five with barriers under 5 meV per atom. At worst it was 6.6 times the measured one in SrBi₂Ta₂O₉ and 3.5 times in Sn₂P₂S₆, or 1.9 and 2.3 times other published values, which we took up only after seeing those misses. No measurement tests the barrier or the field."}, "notes": ["The polarisation is the change from the reference, a non-polar structure halfway to the reversed crystal, on the one branch that the Berry phase follows over 6 points of a path from there to the crystal, which are interpolated and not relaxed. It is the charge that this route carries, and one that moves other atoms, or turns whole molecules, can give another size or the opposite sign.", "The reference was relaxed with its symmetry held, and is given with its own axes, origin and order of sites.", "The ideal field comes from the path's steepest slope of the energy against the polarisation, with the whole crystal turning over at once. Real crystals switch at far lower fields, by moving the walls between domains, if they don't break down first.", "References were sought only in the crystal's primitive cell. An antipolar order that needs a larger cell wasn't tried, and could lie far lower, even below the crystal.", "The remaining notes are on the crystal's structure and ground state.", "r²SCAN puts Cu's and Ag's filled d levels too high, so such a compound's gap is typically 0.6 to 1.1 eV too narrow, and can close."], "caution": "Some of these results are doubtful; see the notes after them.", "structure": {"cell": {"a": 5.73, "c": 9.263}, "sites": [["Ag", "4c", 0.1933, 0.6933, 0], ["La", "2a", 0, 0, 0.3728], ["La", "2b", 0.5, 0, 0.6405], ["O", "4c", 0.2496, 0.7496, 0.5097], ["S", "2a", 0, 0, 0.8203], ["S", "2b", 0.5, 0, 0.2116]], "relaxed_in": "r²SCAN", "starting_structure": "a calculated one from the Open Quantum Materials Database"}, "values": {"spontaneous_polarisation_μC_per_cm2": 6.0, "switching_barrier_upper_bound_meV_per_atom": 3.6, "polar_well_depth_upper_bound_meV_per_atom": 0.4, "ideal_switching_field_upper_bound_MV_per_cm": 16.3, "its_components_along_the_axes_μC_per_cm2": {"c": -6.0}, "quanta_between_branches_μC_per_cm2": {"c": 48.8}, "shifts_along_the_polarisation_Å": {"Ag": 0.09, "La1": 0.05, "La2": 0.01, "O": 0.0, "S1": -0.12, "S2": 0.0}, "reference_band_gap_eV": 2.74, "reference_energy_above_the_crystal_meV_per_atom": 0.4, "reference_structure": {"space_group": "Pcca", "cell": {"a": 5.706, "b": 9.423, "c": 5.754}, "sites": [["Ag", "4d", 0.25, 0, 0.1415], ["La", "4c", 0, 0.3684, 0.25], ["O", "4e", 0.25, 0.5, 0.0009], ["S", "4c", 0, 0.7978, 0.25]]}}, "ground_state": {"method": "r²SCAN", "program": "dft", "energy_above_hull_meV_per_atom": 0, "magnetic_order": "none"}, "notes_on_the_results": {"notes": ["The shifts of the crystal's sites run from the reference to the crystal, and are measured from the mean of the O atoms. The largest shift in any direction is 0.59 Å, of Ag.", "The path has a hump, 42% of the way from the crystal to the reference. It may be far smaller or absent on a better path, and another route could be easier. Without the hump, the barrier would be the reference's own height.", "The path has a gap at every point that was calculated.", "The search went on to far references, which take a large shear, or a shift of over 1.2 Å for some atom or 0.56 Å as a root mean square. Their paths' values are printed only for comparison, since a real crystal may well not switch by so long a route.", "A far one, in space group Pcca, lies 0.4 meV per atom above the crystal. Its unrelaxed path's barrier is 398 meV per atom, and it carries 6.0 μC/cm².", "The remaining notes are on the crystal's structure and ground state.", "The crystal's relaxation began in space group Pba2 with 16 atoms in the primitive cell, and ended within 0.03 Å of the higher symmetry of space group P4bm."]}, "run_times": {"this_property": ["r²SCAN relaxation (16 atoms, 36 k-points, 10 steps): 44 s on 4 vCPUs (Intel Xeon).", "r²SCAN relaxation, 3 runs (16 atoms): from 12 s (36 k-points, 6 steps) to 14 s (36 k-points, 13 steps) on 16 vCPUs (AMD EPYC), summing to 38 s.", "r²SCAN single point (16 atoms, 120 k-points): 27 s on 4 vCPUs (Intel Xeon).", "r²SCAN single point with band energies, 2 runs (16 atoms, 36 k-points): 10 s (bands at 67 k-points) and 12 s (bands at 85 k-points) on 16 vCPUs (AMD EPYC).", "r²SCAN single point with band energies, 4 runs (16 atoms, 36 k-points): from 17 s (bands at 10 k-points) to 43 s (bands at 15 k-points) on 4 vCPUs (Intel Xeon), summing to 1.9 min.", "r²SCAN single point with Berry-phase polarisation, 6 runs (16 atoms, 144 k-points): 37 to 94 s each on 4 vCPUs (Intel Xeon), summing to 5.8 min.", "r²SCAN single point with Berry-phase polarisation, 10 runs (16 atoms, 144 k-points): 12 to 20 s each on 16 vCPUs (AMD EPYC), summing to 2.7 min.", "Together these used 95 vCPU-minutes."]}}